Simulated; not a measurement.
{"formula": "LiThBiS", "space_group": "P4/nmm", "property": "effective masses", "method": {"name": "r²SCAN without spin–orbit coupling or phonons, as the bare bands' conductivity masses, averaged over each edge's carriers at 300 K", "program": "The DFT code and BoltzTraP2 26.3.1", "known_error": "We have no test on the bands of thorium, whose masses depend strongly on the functional."}, "notes": ["A carrier's mass is the harmonic mean over directions.", "The distance to the next band is the least at one k-point, among the states within 0.1 eV of the edge.", "Spin–orbit coupling splits a degenerate valence top, and can make the holes' density-of-states mass lighter.", "Values are capped at 50 mₑ. A heavier mass is only rough, and the interpolation's noise can make it far too light.", "In reality an actinide's 5f bands are much changed by spin–orbit coupling and by correlation, which are left out, so the figures for any edge that is made of them are only a rough guide.", "The remaining notes are on the crystal's structure and ground state.", "Without spin–orbit coupling, the gap in r²SCAN of a compound of Pb, Bi or Po can be far wider than the real one, as it is in PbTe and Bi₂Te₃.", "With spin–orbit coupling a gap in r²SCAN is usually too narrow, so it needn't be nearer the real one than the gap without."], "caution": "Some of these results are doubtful; see the notes after them.", "values": {"electron_mass_mₑ": 0.47, "electron_masses_by_direction_mₑ": {"in the ab plane": 0.31, "along c": "over 50"}, "electron_density_of_states_mass_mₑ": 0.92, "effective_density_of_conduction_states_at_300_K_per_cm3": 2.2e+19, "conduction_bottom_at": "Z", "distance_to_the_next_conduction_band_eV": 0.4, "hole_mass_mₑ": 0.27, "hole_masses_by_direction_mₑ": {"in the ab plane": 0.23, "along c": 0.42}, "hole_density_of_states_mass_mₑ": 0.52, "effective_density_of_valence_states_at_300_K_per_cm3": 9.4e+18, "valence_top_at": "Γ", "distance_to_the_next_valence_band_eV": 0.0}, "structure": {"origin_choice": 2, "cell": {"a": 4.481, "c": 9.955}, "sites": [["Li", "2a", 0.75, 0.25, 0], ["Th", "2c", 0.25, 0.25, 0.3289], ["Bi", "2c", 0.25, 0.25, 0.8172], ["S", "2b", 0.75, 0.25, 0.5]], "relaxed_in": "r²SCAN", "starting_structure": "a calculated one from the Alexandria database"}, "ground_state": {"method": "r²SCAN", "program": "dft", "energy_above_hull_meV_per_atom": 36, "magnetic_order": "none"}, "notes_on_the_results": {"notes": ["Spin–orbit coupling, which is left out, takes much of HSE06's gap, so the real masses may be far from these, and even several times lighter.", "Electrons, whose edge lies at Z: 0.31 mₑ in the ab plane and 66 along c, with a harmonic mean of 0.47. Their density-of-states mass, with all bands and valleys, is 0.92 mₑ. At the edge's own wavevector, the next band lies 0.61 eV higher. Among the states within 0.1 eV of the edge, that vertical distance falls to about 0.40 eV.", "Two bands meet at the valence top, to within 5 meV.", "With spin–orbit coupling HSE06 leaves little or no gap, so the real crystal may be a semimetal without these band edges."]}, "run_times": {"this_property": ["r²SCAN single point with band energies, 3 runs (8 atoms, 128 k-points): from 8 s (bands at 40 k-points) to 21 s (bands at 110 k-points) on 4 vCPUs (Intel Xeon), summing to 48 s.", "r²SCAN single point with band energies, 3 runs (8 atoms, 128 k-points): from 8 s (bands at 222 k-points) to 11 s (bands at 320 k-points) on 16 vCPUs (Intel Xeon), summing to 27 s.", "BoltzTraP2, band interpolation and Boltzmann transport (8 atoms, 5 bands, 465 irreducible k-points): 14 s on 4 vCPUs (Intel Xeon).", "Together these used 11 vCPU-minutes."]}}